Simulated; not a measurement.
{"series": "Ions by the loss of OEt from Si(OH)₄₋ₙ(OEt)ₙ, in the gas", "what_changes": "the number of OH ligands that OEt replaces, n", "about": "These values are gathered from the members' own records, and the series may have further members that aren't given here. A pair of members is compared in the methods that have both. The methods disagree on it if two put it in opposite orders, each by more than any stated margin, and it's otherwise too close to tell if one is within that margin. Signs are counted likewise. A percentage is null where the mean size is within the margin. Agreement between methods doesn't show that they're right.", "quantities": [{"quantity": "the threshold at 0 K of dissociative attachment, with the electron on what is lost, in eV", "methods_and_checks": ["A threshold is the least energy that an electron has to bring for the parts at rest, with no barrier or resonance calculated, and a negative one means that the step gives out energy. Single points in PySCF, in a triple-zeta basis with diffuse functions (quadruple zeta for CCSD(T)), on ωB97X-D3(BJ) structures, with a shared spin–orbit shift and, unless the value is vertical, zero-point energy. A member may never have been made. Each ion has the lowest form that any start reached. Other isomers weren't searched for, and may lie lower. Thresholds of attachment aren't checked against measurements."], "members": [{"member": "e⁻ + Si(OH)3(OEt) → Si(OH)3 + OEt⁻", "ωB97M-V": 3.76, "PBE0-D3(BJ)": 3.52, "r²SCAN-D4": 3.43, "B2GP-PLYP-D3(BJ)": 3.68, "CCSD(T)": 3.75}, {"member": "e⁻ + Si(OH)2(OEt)2 → Si(OH)2(OEt) + OEt⁻", "ωB97M-V": 3.77, "PBE0-D3(BJ)": 3.52, "r²SCAN-D4": 3.43, "B2GP-PLYP-D3(BJ)": 3.68, "CCSD(T)": 3.75}, {"member": "e⁻ + Si(OH)(OEt)3 → Si(OH)(OEt)2 + OEt⁻", "ωB97M-V": 3.8, "PBE0-D3(BJ)": 3.54, "r²SCAN-D4": 3.45, "B2GP-PLYP-D3(BJ)": 3.7}, {"member": "e⁻ + Si(OEt)4 → Si(OEt)3 + OEt⁻", "ωB97M-V": 3.82, "PBE0-D3(BJ)": 3.55, "r²SCAN-D4": 3.45, "B2GP-PLYP-D3(BJ)": 3.71}], "agreement": {"margin": 0.05, "all methods": {"on_each_member's_sign": {"agree": 4, "disagree": 0}, "on_each_pair's_order": {"agree": 0, "disagree": 0, "too_close_to_tell": 6}}, "PBE0-D3(BJ) against ωB97M-V": {"on_each_member's_sign": {"agree": 4, "disagree": 0}, "on_each_pair's_order": {"agree": 0, "disagree": 0, "too_close_to_tell": 6}, "mean_difference": -0.255, "mean_absolute_difference_as_percent_of_the_mean_size": 6.7, "mean_absolute_difference_in_changes_between_members_as_percent_of_their_mean_size": null}, "r²SCAN-D4 against ωB97M-V": {"on_each_member's_sign": {"agree": 4, "disagree": 0}, "on_each_pair's_order": {"agree": 0, "disagree": 0, "too_close_to_tell": 6}, "mean_difference": -0.347, "mean_absolute_difference_as_percent_of_the_mean_size": 9.2, "mean_absolute_difference_in_changes_between_members_as_percent_of_their_mean_size": null}, "B2GP-PLYP-D3(BJ) against ωB97M-V": {"on_each_member's_sign": {"agree": 4, "disagree": 0}, "on_each_pair's_order": {"agree": 0, "disagree": 0, "too_close_to_tell": 6}, "mean_difference": -0.095, "mean_absolute_difference_as_percent_of_the_mean_size": 2.5, "mean_absolute_difference_in_changes_between_members_as_percent_of_their_mean_size": null}, "CCSD(T) against ωB97M-V": {"on_each_member's_sign": {"agree": 2, "disagree": 0}, "on_each_pair's_order": {"agree": 0, "disagree": 0, "too_close_to_tell": 1}, "mean_difference": -0.015, "mean_absolute_difference_as_percent_of_the_mean_size": 0.4, "mean_absolute_difference_in_changes_between_members_as_percent_of_their_mean_size": null}}}, {"quantity": "the threshold at 0 K of dissociative ionisation, in eV", "methods_and_checks": ["A threshold is the least energy that an electron has to bring for the parts at rest, with no barrier or resonance calculated, and a negative one means that the step gives out energy. Single points in PySCF, in a triple-zeta basis with diffuse functions (quadruple zeta for CCSD(T)), on ωB97X-D3(BJ) structures, with a shared spin–orbit shift and, unless the value is vertical, zero-point energy. A member may never have been made. Each ion has the lowest form that any start reached. Other isomers weren't searched for, and may lie lower. The check that follows covers only the members that are marked as within it. On 16 measured thresholds of dissociative ionisation (of halomethanes, three hydrides and three carbonyls), ωB97M-V is off by a mean of 0.25 eV (2.1%), which passes the limit of 3% that was set beforehand, as do its trends."], "members": [{"member": "e⁻ + Si(OH)3(OEt) → Si(OH)3⁺ + OEt + 2 e⁻", "note": "OEt keeps 1 imaginary mode, of up to 64i cm⁻¹, which pushing the atoms that way didn't remove.", "ωB97M-V": 11.9, "PBE0-D3(BJ)": 11.79, "r²SCAN-D4": 11.78, "B2GP-PLYP-D3(BJ)": 11.97, "CCSD(T)": 12.1}, {"member": "e⁻ + Si(OH)2(OEt)2 → Si(OH)2(OEt)⁺ + OEt + 2 e⁻", "note": "OEt keeps 1 imaginary mode, of up to 64i cm⁻¹, which pushing the atoms that way didn't remove.", "ωB97M-V": 11.56, "PBE0-D3(BJ)": 11.43, "r²SCAN-D4": 11.42, "B2GP-PLYP-D3(BJ)": 11.59, "CCSD(T)": 11.75}, {"member": "e⁻ + Si(OH)(OEt)3 → Si(OH)(OEt)2⁺ + OEt + 2 e⁻", "note": "OEt keeps 1 imaginary mode, of up to 64i cm⁻¹, which pushing the atoms that way didn't remove.", "ωB97M-V": 11.28, "PBE0-D3(BJ)": 11.13, "r²SCAN-D4": 11.11, "B2GP-PLYP-D3(BJ)": 11.28}, {"member": "e⁻ + Si(OEt)4 → Si(OEt)3⁺ + OEt + 2 e⁻", "note": "OEt keeps 1 imaginary mode, of up to 64i cm⁻¹, which pushing the atoms that way didn't remove.", "ωB97M-V": 11.04, "PBE0-D3(BJ)": 10.89, "r²SCAN-D4": 10.86, "B2GP-PLYP-D3(BJ)": 11.03}], "agreement": {"margin": 0.05, "all methods": {"on_each_member's_sign": {"agree": 4, "disagree": 0}, "on_each_pair's_order": {"agree": 6, "disagree": 0}}, "PBE0-D3(BJ) against ωB97M-V": {"on_each_member's_sign": {"agree": 4, "disagree": 0}, "on_each_pair's_order": {"agree": 6, "disagree": 0}, "mean_difference": -0.135, "mean_absolute_difference_as_percent_of_the_mean_size": 1.2, "mean_absolute_difference_in_changes_between_members_as_percent_of_their_mean_size": 4.9}, "r²SCAN-D4 against ωB97M-V": {"on_each_member's_sign": {"agree": 4, "disagree": 0}, "on_each_pair's_order": {"agree": 6, "disagree": 0}, "mean_difference": -0.153, "mean_absolute_difference_as_percent_of_the_mean_size": 1.3, "mean_absolute_difference_in_changes_between_members_as_percent_of_their_mean_size": 7.3}, "B2GP-PLYP-D3(BJ) against ωB97M-V": {"on_each_member's_sign": {"agree": 4, "disagree": 0}, "on_each_pair's_order": {"agree": 6, "disagree": 0}, "mean_difference": 0.0225, "mean_absolute_difference_as_percent_of_the_mean_size": 0.2, "mean_absolute_difference_in_changes_between_members_as_percent_of_their_mean_size": 9.4}, "CCSD(T) against ωB97M-V": {"on_each_member's_sign": {"agree": 2, "disagree": 0}, "on_each_pair's_order": {"agree": 1, "disagree": 0}, "mean_difference": 0.195, "mean_absolute_difference_as_percent_of_the_mean_size": 1.7, "mean_absolute_difference_in_changes_between_members_as_percent_of_their_mean_size": 2.9}}}, {"quantity": "the threshold at 0 K of dissociative attachment, with the electron on what remains, in eV", "methods_and_checks": ["A threshold is the least energy that an electron has to bring for the parts at rest, with no barrier or resonance calculated, and a negative one means that the step gives out energy. Single points in PySCF, in a triple-zeta basis with diffuse functions (quadruple zeta for CCSD(T)), on ωB97X-D3(BJ) structures, with a shared spin–orbit shift and, unless the value is vertical, zero-point energy. A member may never have been made. Each ion has the lowest form that any start reached. Other isomers weren't searched for, and may lie lower. Thresholds of attachment aren't checked against measurements."], "members": [{"member": "e⁻ + Si(OH)3(OEt) → Si(OH)3⁻ + OEt", "note": "OEt keeps 1 imaginary mode, of up to 64i cm⁻¹, which pushing the atoms that way didn't remove.", "ωB97M-V": 3.87, "PBE0-D3(BJ)": 3.78, "r²SCAN-D4": 3.83, "B2GP-PLYP-D3(BJ)": 4.04, "CCSD(T)": 4.04}, {"member": "e⁻ + Si(OH)2(OEt)2 → Si(OH)2(OEt)⁻ + OEt", "note": "OEt keeps 1 imaginary mode, of up to 64i cm⁻¹, which pushing the atoms that way didn't remove.", "ωB97M-V": 3.82, "PBE0-D3(BJ)": 3.72, "r²SCAN-D4": 3.77, "B2GP-PLYP-D3(BJ)": 4.0, "CCSD(T)": 4.0}, {"member": "e⁻ + Si(OH)(OEt)3 → Si(OH)(OEt)2⁻ + OEt", "note": "OEt keeps 1 imaginary mode, of up to 64i cm⁻¹, which pushing the atoms that way didn't remove.", "ωB97M-V": 3.78, "PBE0-D3(BJ)": 3.69, "r²SCAN-D4": 3.72, "B2GP-PLYP-D3(BJ)": 3.98}, {"member": "e⁻ + Si(OEt)4 → Si(OEt)3⁻ + OEt", "note": "OEt keeps 1 imaginary mode, of up to 64i cm⁻¹, which pushing the atoms that way didn't remove.", "ωB97M-V": 3.77, "PBE0-D3(BJ)": 3.67, "r²SCAN-D4": 3.67, "B2GP-PLYP-D3(BJ)": 3.97}], "agreement": {"margin": 0.05, "all methods": {"on_each_member's_sign": {"agree": 4, "disagree": 0}, "on_each_pair's_order": {"agree": 2, "disagree": 0, "too_close_to_tell": 4}}, "PBE0-D3(BJ) against ωB97M-V": {"on_each_member's_sign": {"agree": 4, "disagree": 0}, "on_each_pair's_order": {"agree": 2, "disagree": 0, "too_close_to_tell": 4}, "mean_difference": -0.095, "mean_absolute_difference_as_percent_of_the_mean_size": 2.5, "mean_absolute_difference_in_changes_between_members_as_percent_of_their_mean_size": 11.8}, "r²SCAN-D4 against ωB97M-V": {"on_each_member's_sign": {"agree": 4, "disagree": 0}, "on_each_pair's_order": {"agree": 2, "disagree": 0, "too_close_to_tell": 4}, "mean_difference": -0.0625, "mean_absolute_difference_as_percent_of_the_mean_size": 1.6, "mean_absolute_difference_in_changes_between_members_as_percent_of_their_mean_size": 55.9}, "B2GP-PLYP-D3(BJ) against ωB97M-V": {"on_each_member's_sign": {"agree": 4, "disagree": 0}, "on_each_pair's_order": {"agree": 2, "disagree": 0, "too_close_to_tell": 4}, "mean_difference": 0.188, "mean_absolute_difference_as_percent_of_the_mean_size": 4.9, "mean_absolute_difference_in_changes_between_members_as_percent_of_their_mean_size": 32.4}, "CCSD(T) against ωB97M-V": {"on_each_member's_sign": {"agree": 2, "disagree": 0}, "on_each_pair's_order": {"agree": 0, "disagree": 0, "too_close_to_tell": 1}, "mean_difference": 0.175, "mean_absolute_difference_as_percent_of_the_mean_size": 4.6, "mean_absolute_difference_in_changes_between_members_as_percent_of_their_mean_size": 20.0}}}]}